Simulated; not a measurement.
{"material": "amorphous Si₆₂Li₂₀P₁₃Mg₅ oxide", "family": "silicate glasses and oxynitrides", "design": {"base": "Si", "second": "Li", "second_percent": 20, "third": "P", "third_percent": 13, "fourth": "Mg", "fourth_percent": 5, "nitrogen": 0}, "nominal_atomic_percent": {"Li": 7.37, "Mg": 1.84, "O": 63.17, "P": 4.79, "Si": 22.84}, "method": "One cell of this glass, which learned potentials quenched from the melt and DFT then relaxed. One cell's values scatter about the glass's. Springs kept the hot anions from pairing. So fast a quench leaves more disorder than a real glass has, and the composition may really crystallise or unmix. VASP then calculated the cells in r²SCAN+rVV10 at one k-point, without spin. A cell counts as relaxed if no force is over 0.15 eV/Å. A learned potential proposes how the ions follow a strain or a field, and directions in which it slides are pinned. That can leave one cell's modulus a fifth too high. The moduli are Voigt's averages, an upper bound. Neighbours are counted within 1.32 times the cation's usual distance to its three nearest anions, and their means are over the cations. The mean bond length averages each kind of bond's median. The formation energy is from the elements' crystals and molecules, whose runs had their own cutoff and k-meshes, with no correction. The electrons' responses are plain r²SCAN's. The spectrum is of independent electrons on a finer mesh, with the empty bands raised by HSE06's shift. Tauc's line is fitted where α is 30,000 to 200,000 per cm, and no gap is given where it ends well below the cells' lowest transitions. The index is at 633 nm, from ε∞ in a finite field, with that spectrum's dispersion.", "check_against_measurements": {"summary": "Against measurements on dense films and bulk glasses of oxides and oxynitrides, this method's mean error, and its root-mean-square error in a change, were: density 1% low and 5% (45 cases); Young's modulus 18% low and 21% (29 cases); index 1% high and 3% (34 cases); dielectric constant κ 3% low and 37% (76 cases); Tauc gap 13% low and 23% (31 cases, and 1 with no value). Over amorphous materials of all sorts, they were 1% high and 2% for 50 bond lengths, and 1% high and 13% for 53 coordination numbers. No formation energy or thermal conductivity was compared.", "properties": {"density": {"bar": "met", "least_change_taken_as_resolved": "12%"}, "Young's modulus": {"bar": "missed, with an error in a change of 21% (23% among films), against a bar of 11% and 64% for predicting no change", "least_change_taken_as_resolved": "26%"}, "refractive index": {"bar": "missed, with an error in a change of 4.1% among films, against a bar of 3.5% and 19% for predicting no change", "least_change_taken_as_resolved": "7%"}, "dielectric constant κ": {"bar": "missed, with an error in a change of 37% (45% among films), against a bar of 15% and 90% for predicting no change", "least_change_taken_as_resolved": "45%"}, "Tauc gap": {"bar": "missed, with an error in a change of 23%, against a bar of 9% and 39% for predicting no change", "least_change_taken_as_resolved": "26%"}, "mean bond length": {"bar": "missed, with an error in a change of 2.7% among films, against a bar of 2% and 22% for predicting no change", "least_change_taken_as_resolved": "4%"}, "mean coordination number": {"bar": "missed, with an error in a change of 13% (15% among films), against a bar of 10% and 69% for predicting no change", "least_change_taken_as_resolved": "17%"}}}, "atoms_in_the_cell": {"Li": 7, "Mg": 2, "O": 64, "P": 5, "Si": 23}, "density_g_per_cm3": 2.396, "youngs_modulus_gpa": 71.924, "mean_coordination": 3.973, "mean_bond_length_angstrom": 1.704, "formation_energy_ev_per_atom": -2.811, "static_dielectric_constant": 5.339, "refractive_index": 1.513, "tauc_gap_ev": 7.035, "bulk_modulus_gpa": 46.706, "shear_modulus_gpa": 28.923, "electronic_dielectric_constant": 2.262, "hse06_gap_between_levels_at_gamma_ev": 6.174, "failures": [], "structure_from_the_learned_potential": {"cubic_cell_side_angstrom": 10.993, "positions_angstrom": {"Li": [[4.525, 10.489, 6.254], [9.364, 7.514, 1.129], [8.589, 2.176, 1.812], [3.567, 8.102, 5.943], [1.257, 0.542, 5.764], [7.413, 4.483, 0.508], [9.053, 10.401, 1.147]], "Mg": [[5.88, 1.538, 2.605], [5.984, 6.508, 2.028]], "O": [[5.573, 4.1, 6.986], [8.645, 0.462, 2.522], [7.962, 5.189, 7.329], [1.126, 9.364, 0.691], [1.441, 2.304, 8.057], [3.023, 4.229, 7.347], [10.528, 4.007, 8.079], [7.214, 10.164, 0.207], [0.029, 2.456, 10.07], [3.155, 4.16, 4.53], [8.548, 9.449, 4.446], [9.228, 4.274, 3.813], [10.174, 1.479, 7.958], [2.341, 6.118, 1.917], [9.133, 3.778, 0.534], [1.141, 8.276, 3.076], [0.355, 5.744, 3.47], [7.442, 7.767, 0.948], [0.633, 10.83, 2.881], [3.244, 4.854, 10.763], [0.871, 4.25, 0.757], [3.506, 9.41, 7.612], [7.067, 4.656, 4.918], [6.764, 1.688, 0.863], [7.351, 5.143, 2.429], [2.583, 6.73, 4.468], [4.024, 10.482, 0.607], [7.816, 8.386, 9.535], [5.989, 0.98, 9.436], [4.274, 1.925, 3.492], [1.318, 10.541, 7.248], [2.684, 1.978, 5.769], [4.475, 9.253, 4.751], [5.766, 5.665, 0.245], [9.856, 9.027, 1.953], [8.552, 0.855, 9.948], [4.611, 5.867, 8.745], [9.033, 6.926, 3.654], [4.807, 8.544, 2.064], [10.7, 2.093, 1.654], [7.648, 2.637, 6.618], [8.068, 0.853, 5.019], [7.891, 0.326, 7.428], [1.445, 8.698, 8.957], [3.777, 1.843, 10.602], [1.141, 6.55, 10.643], [6.6, 7.939, 3.687], [4.868, 5.829, 3.4], [5.813, 0.873, 6.142], [5.369, 3.604, 9.699], [6.346, 10.527, 3.321], [10.042, 5.85, 5.808], [1.651, 2.178, 3.44], [5.501, 8.543, 10.511], [9.692, 9.892, 8.529], [9.57, 7.245, 8.013], [3.025, 8.087, 10.902], [2.462, 10.866, 9.484], [7.291, 2.778, 3.269], [4.302, 6.133, 6.066], [1.888, 1.01, 0.96], [4.037, 1.916, 8.018], [10.376, 8.15, 10.381], [7.941, 7.417, 5.974]], "P": [[7.003, 8.651, 10.823], [2.213, 9.876, 8.245], [0.009, 2.709, 8.538], [7.245, 1.158, 6.284], [7.669, 4.195, 3.536]], "Si": [[10.612, 3.268, 0.488], [9.95, 5.702, 4.205], [1.274, 8.177, 10.533], [4.37, 5.137, 7.336], [5.433, 9.113, 3.524], [7.073, 4.158, 6.48], [9.117, 0.387, 8.5], [1.931, 5.436, 0.496], [4.753, 5.065, 10.194], [1.6, 6.75, 3.197], [7.06, 0.762, 10.631], [0.375, 9.372, 2.148], [9.462, 8.4, 9.119], [4.22, 8.881, 0.552], [2.815, 2.636, 7.262], [0.989, 1.296, 2.256], [8.035, 7.929, 4.444], [8.908, 6.411, 6.825], [3.823, 5.647, 4.521], [7.975, 10.789, 3.744], [3.049, 2.575, 4.214], [2.959, 0.498, 10.905], [4.819, 2.12, 9.419]]}}, "structure_relaxed_by_dft": {"cubic_cell_side_angstrom": 11.003, "positions_angstrom": {"Li": [[4.548, 10.478, 6.267], [9.362, 7.505, 1.14], [8.596, 2.186, 1.812], [3.566, 8.101, 5.952], [1.268, 0.545, 5.759], [7.421, 4.485, 0.517], [9.055, 10.408, 1.138]], "Mg": [[5.887, 1.545, 2.606], [6.005, 6.521, 2.029]], "O": [[5.571, 4.103, 6.979], [8.658, 0.466, 2.52], [7.967, 5.185, 7.336], [1.127, 9.366, 0.694], [1.429, 2.327, 8.06], [3.024, 4.244, 7.361], [10.517, 4.013, 8.116], [7.212, 10.179, 0.199], [0.042, 2.448, 10.081], [3.167, 4.166, 4.522], [8.554, 9.458, 4.451], [9.232, 4.278, 3.812], [10.184, 1.487, 7.977], [2.339, 6.113, 1.911], [9.141, 3.754, 0.538], [1.139, 8.271, 3.071], [0.358, 5.742, 3.477], [7.434, 7.803, 0.971], [0.635, 10.831, 2.884], [3.25, 4.864, 10.758], [0.88, 4.241, 0.752], [3.503, 9.426, 7.631], [7.081, 4.657, 4.918], [6.765, 1.695, 0.862], [7.359, 5.149, 2.43], [2.591, 6.732, 4.462], [4.034, 10.49, 0.597], [7.828, 8.391, 9.564], [5.99, 0.988, 9.44], [4.289, 1.912, 3.518], [1.319, 10.566, 7.269], [2.682, 1.996, 5.778], [4.469, 9.261, 4.744], [5.772, 5.682, 0.244], [9.859, 9.03, 1.96], [8.554, 0.86, 9.95], [4.624, 5.879, 8.746], [9.04, 6.929, 3.658], [4.818, 8.55, 2.058], [10.718, 2.086, 1.657], [7.648, 2.633, 6.613], [8.052, 0.853, 5.014], [7.915, 0.33, 7.419], [1.446, 8.717, 8.967], [3.781, 1.849, 10.617], [1.139, 6.553, 10.649], [6.606, 7.947, 3.69], [4.885, 5.844, 3.399], [5.817, 0.869, 6.171], [5.371, 3.612, 9.702], [6.355, 10.531, 3.314], [10.049, 5.851, 5.815], [1.665, 2.171, 3.442], [5.51, 8.554, 10.515], [9.698, 9.899, 8.542], [9.572, 7.248, 8.025], [3.026, 8.09, 10.912], [2.459, 10.878, 9.497], [7.294, 2.787, 3.265], [4.307, 6.142, 6.063], [1.897, 1.001, 0.97], [4.026, 1.922, 8.032], [10.39, 8.157, 10.394], [7.949, 7.418, 5.978]], "P": [[7.004, 8.668, 10.838], [2.212, 9.895, 8.26], [0.002, 2.716, 8.554], [7.248, 1.156, 6.288], [7.676, 4.2, 3.535]], "Si": [[10.628, 3.257, 0.488], [9.96, 5.704, 4.211], [1.269, 8.183, 10.54], [4.375, 5.147, 7.336], [5.438, 9.119, 3.521], [7.077, 4.157, 6.482], [9.128, 0.388, 8.504], [1.933, 5.434, 0.487], [4.762, 5.079, 10.195], [1.603, 6.747, 3.194], [7.063, 0.77, 10.636], [0.373, 9.374, 2.151], [9.47, 8.405, 9.131], [4.224, 8.886, 0.548], [2.808, 2.651, 7.275], [0.993, 1.288, 2.262], [8.042, 7.936, 4.448], [8.913, 6.41, 6.836], [3.837, 5.654, 4.517], [7.983, 10.795, 3.74], [3.058, 2.575, 4.225], [2.964, 0.5, 10.914], [4.819, 2.127, 9.428]]}}, "run_times": ["melt and quench on the learned potential PET-MAD-S 1.6 (with VASP's single points, to correct its pressure), 6 runs (98 to 101 atoms): 7,318 to 8,178 s each on 4 vCPUs (AMD EPYC).", "r²SCAN+rVV10 relaxation in VASP, 6 runs (98 to 101 atoms): 190 to 360 s each on 16 vCPUs (AMD EPYC, Intel Xeon).", "r²SCAN response to a field in VASP, 4 runs (98 to 101 atoms): 604 to 1,355 s each on 16 vCPUs (AMD EPYC, Intel Xeon).", "r²SCAN+rVV10 force constants in VASP, 4 runs (98 to 101 atoms): 477 to 786 s each on 16 vCPUs (AMD EPYC, Intel Xeon).", "r²SCAN+rVV10 elastic constants in VASP, 6 runs (98 to 101 atoms): 766 to 1,385 s each on 16 vCPUs (AMD EPYC, Intel Xeon).", "HSE06 levels in VASP, 4 runs (98 to 101 atoms): 104 to 130 s each on 16 vCPUs (AMD EPYC).", "r²SCAN optical spectrum in VASP, 4 runs (98 to 101 atoms): 330 to 599 s each on 16 vCPUs (AMD EPYC).", "r²SCAN response to a field in VASP (again, by damped steps, as the Born charges had missed their sum rule) (99 atoms): 1,253 s on 16 vCPUs (AMD EPYC)."]}